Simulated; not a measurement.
{"formula": "Zr5Bi4", "space_group": "I4/m", "property": "Bader charges", "method": {"name": "r²SCAN+rVV10, with Bader's analysis of the density", "program": "our DFT code", "known_error": "In our tests on over 100 crystals, our DFT code's and VASP's mean charges of an element differed by 0.01 e in the median, and by about 0.3 e at most, in perchlorates, where our DFT code's match a calculation with all the electrons."}, "notes": ["Sites are numbered by element in the order of the structure's list, and are given only where an element's atoms differ by 0.05 e or more.", "A Bader charge is not an oxidation state: in a salt it's usually smaller, and in an alloy it also counts how the atoms share the space.", "Our own script averages the atoms' charges, and gives any maximum of the density on a bond between two like atoms of a non-metal or metalloid to those atoms.", "Electrons between the atoms, as in an electride, count as an atom's unless the density has a maximum there.", "The values leave out spin–orbit coupling."], "caution": "The crystal's structure or ground state is in some doubt; see the notes after the results.", "values": {"mean_charges_e": {"Zr": 1.0, "Bi": -1.26}, "charges_of_unlike_sites_e": {"Zr1": 0.72, "Zr2": 1.08}, "mean_basin_volumes_Å3": {"Zr": 18.7, "Bi": 37.3}}, "structure": {"cell": {"a": 11.08, "c": 3.954}, "sites": [["Zr", "2a", 0, 0, 0], ["Zr", "8h", 0.3112, 0.3723, 0], ["Bi", "8h", 0.0531, 0.2853, 0]], "relaxed_in": "r²SCAN+rVV10", "starting_structure": "a calculated one from the Alexandria database"}, "ground_state": {"method": "r²SCAN+rVV10", "program": "our DFT code", "energy_above_hull_meV_per_atom": 89, "magnetic_order": "ferromagnetic"}, "notes_on_the_results": {"notes": ["The remaining notes are on the crystal's structure and ground state.", "Another structure of this formula, one built by analogy in space group P6_3/mcm, lies 29 meV per atom below the crystal.", "DFT often gives a metal weak moments that the real one lacks, so this one's may not be real."]}, "run_times": {"this_property": ["Our DFT code, r²SCAN+rVV10 single point with Bader charges (9 atoms, 648 k-points, spin-polarised): 65 s on 16 vCPUs (AMD EPYC)."]}}